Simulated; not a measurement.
{"formula": "Ba2Fe(BO3)2", "space_group": "P-1", "property": "magnetic ordering temperature, exchange couplings and magnons", "method": {"name": "r²SCAN+U (U = 2.5 eV on Fe) fit to collinear orders' energies, with a classical Monte Carlo", "program": "The DFT code and UppASD 6.0.2", "known_error": "On oxides and fluorides with a U it was mostly too low, and came within a quarter of the measured ordering temperature for 7 of 9 in our first test but only 1 of 11 in a second, where it gave 0.1 to 2 times the measured one, and it was far too high for a ferromagnetic iodide."}, "notes": ["The couplings are from the energies of collinear orders, with the relaxed crystal held. 14 runs were made, in cells of up to 22 atoms. The k-meshes have 36 to 48 points.", "They are fitted to E = −Σ J e·e over pairs of unit vectors, so a positive J favours parallel spins. There are 7 couplings, out to 8.2 Å, which take in those of longer bonds. They have as many terms as there are energies, so nothing tests the fit.", "The magnons are from linear spin-wave theory without anisotropy.", "The Curie–Weiss temperature is much rougher than an ordering temperature, and can have the wrong sign where couplings compete.", "A coupling's neighbours are the number of such pairs that an atom of its first site has, on average.", "With the same couplings, quantum spins S would have mean-field and Curie–Weiss temperatures (S + 1)/S times as large as these classical ones.", "With a U the couplings and magnons may still be too strong. Classical spins order too low, which can hide that in the temperature.", "The remaining notes are on the crystal's structure and ground state.", "In our tests on oxides, the gap in r²SCAN with a U missed measured ones by 0.5 eV on average, and was about as often too wide as too narrow.", "r²SCAN+U can choose the wrong magnetic order, or give one to a crystal that really has none."], "caution": "The crystal's structure or ground state is in some doubt; see the notes after the results.", "structure": {"cell": {"a": 5.308, "b": 5.427, "c": 6.29, "alpha": 113.44, "beta": 91.01, "gamma": 118.65}, "sites": [["Ba", "2i", 0.2146, 0.4286, 0.6799], ["Fe", "1a", 0, 0, 0], ["B", "2i", 0.4258, 0.8576, 0.2317], ["O", "2i", 0.2703, 0.9798, 0.7401], ["O", "2i", 0.2711, 0.5467, 0.189], ["O", "2i", 0.2757, 0.0129, 0.2421]], "relaxed_in": "r²SCAN+U (U = 2.5 eV on Fe)", "starting_structure": "a calculated one from the Alexandria database"}, "values": {"neel_temperature_K": 11, "mean_field_temperature_K": 22, "curie_weiss_temperature_K": -25, "model_keeps_the_order": true, "magnon_bandwidth_meV": 3.0, "fastest_magnon_speed_km_per_s": 2.1, "slowest_magnon_speed_km_per_s": 0.54, "mean_spins_with_what_they_induce_μB": {"Fe": 4.0}, "chief_couplings": [{"pair": "Fe–Fe", "distance_Å": 5.31, "neighbours": 2, "spins": "opposed", "J_meV": -2.22}, {"pair": "Fe–Fe", "distance_Å": 5.43, "neighbours": 2, "spins": "opposed", "J_meV": -0.56}, {"pair": "Fe–Fe", "distance_Å": 5.48, "neighbours": 2, "spins": "parallel", "J_meV": -0.15}, {"pair": "Fe–Fe", "distance_Å": 6.29, "neighbours": 2, "spins": "opposed", "J_meV": -0.19}, {"pair": "Fe–Fe", "distance_Å": 6.42, "neighbours": 2, "spins": "opposed", "J_meV": -0.02}, {"pair": "Fe–Fe", "distance_Å": 6.47, "neighbours": 2, "spins": "parallel", "J_meV": -0.03}, {"pair": "Fe–Fe", "distance_Å": 8.16, "neighbours": 2, "spins": "parallel", "J_meV": 0.0}]}, "ground_state": {"method": "r²SCAN+U", "program": "dft", "energy_above_hull_meV_per_atom": 0, "magnetic_order": "antiferromagnetic"}, "notes_on_the_results": {"notes": ["All of one atom's couplings add up to: Fe +5.64 meV. In such a sum each counts as positive where it favours this order. In the model, parallel spins lie 6.0 meV per spin above this order, with the structure held.", "In the model this order is stable against every small turn, so no spiral, canting or other order lies lower.", "The remaining notes are on the crystal's structure and ground state.", "The lowest calculated mixture of competing phases rests on the fitted energy of Fe, with which that metal's compounds are usually off by 0.1 eV for each of its atoms, and seldom by over 0.3. Alloys and other metal-rich compounds of Fe are left out in r²SCAN+U, and one of them might lower the mixture."]}, "run_times": {"this_property": ["r²SCAN+U single point, 14 runs (22 atoms, spin-polarised): from 9 s (36 k-points) to 21 s (48 k-points) on 16 vCPUs, summing to 3.0 min.", "UppASD, classical Heisenberg Monte Carlo temperature scan with the model's ground state and spin waves (2 spins and 14 couplings per cell, supercells of some thousands of spins): 17 s on 16 vCPUs (Intel Xeon).", "Together these used 52 vCPU-minutes."]}}